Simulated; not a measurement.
{"formula": "Zn2Ti3O8", "space_group": "P4_332", "property": "core-level binding energy in X-ray photoemission", "of": {"line": "Ti 2p3/2"}, "method": {"name": "HSE06 without the valence electrons' spin–orbit coupling, with a core electron taken out of one atom in a supercell of 52 atoms, and the valence electrons relaxed (ΔSCF)", "program": "dft", "known_error": "In our tests without moments, this calculation in HSE06 missed 25 measured lines of B to Ti by 0.45 eV on average, mostly on the low side."}, "notes": ["The hole leaves the supercell charged. The DFT code adds 0.49 eV for its periodic images, with the electrons' permittivity of 4.9 that it gives in r²SCAN.", "Counted from the valence band's top, an energy tells as much of that top as of the atom's charge, and a spectrum that is counted from the Fermi level would lie higher.", "The energies are the calculation's own, with no measured line to set their scale. In the supercell, the DFT code's search for a lower state of the electrons was off. Satellites, vibrations and surfaces are left out.", "The remaining notes are on the crystal's structure and ground state.", "In a wide-gap oxide of Ti, V, Nb, Ta, Mo or W, the gap in r²SCAN is typically 0 to 15% below the measured edge of absorption, by our tests."], "caution": "The crystal's structure or ground state is in some doubt; see the notes after the results.", "values": {"binding_energy_from_the_valence_band_top_eV": 455.0, "counted_from": "the valence band's top"}, "structure": {"cell": {"a": 8.376}, "sites": [["Zn", "8c", 0.2566, 0.2566, 0.2566], ["Ti", "12d", 0.125, 0.3628, 0.8872], ["O", "8c", 0.3917, 0.3917, 0.3917], ["O", "24e", 0.1071, 0.1397, 0.3912]], "relaxed_in": "r²SCAN", "starting_structure": "a calculated one from the Open Quantum Materials Database"}, "ground_state": {"method": "r²SCAN", "program": "dft", "energy_above_hull_meV_per_atom": 0, "magnetic_order": "none"}, "notes_on_the_results": {"notes": ["The same calculation in plain r²SCAN gives 457.87 eV. Part of that difference is the core's own, and alike in all of the element's crystals.", "The remaining notes are on the crystal's structure and ground state.", "Learned potentials relaxed some other structures of this formula and put them higher, and DFT didn't calculate them, so one may still be lower."]}, "run_times": {"this_property": ["HSE06 single point (52 atoms, 2×2×2 k-mesh): 1.7 min on 16 vCPUs (AMD EPYC).", "r²SCAN DFPT permittivity and Born charges with their ground state (52 atoms, 3×3×3 k-mesh, 4×4×4 k-mesh for the field's response in a reduced basis): 2.4 min on 16 vCPUs (AMD EPYC).", "pydefect, image-charge correction: 1 s on 4 vCPUs (Intel Xeon).", "HSE06 ΔSCF core-level binding energy from a ground state and a spin-polarised core-hole run (52 atoms, 2×2×2 k-mesh): 10 min on 16 vCPUs (AMD EPYC).", "r²SCAN single point (52 atoms, 2×2×2 k-mesh): 10 s on 4 vCPUs (AMD EPYC).", "r²SCAN ΔSCF core-level binding energy from a ground state and a spin-polarised core-hole run (52 atoms, 2×2×2 k-mesh): 26 s on 16 vCPUs (AMD EPYC).", "Together these used 4.0 vCPU-hours."]}}